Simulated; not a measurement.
{"material": "amorphous SiO₂/largely crystalline HfO₂ with an oxide layer of Ca", "family": "dipole layers between amorphous silica and largely crystalline hafnia", "design": {"dopant": "Ca", "codopant": null, "share": 50}, "added_cations_1e14_per_cm2": {"Ca": 7.26}, "method": "Learned potentials made this structure. NEP89 quenched the two films, and PET-MAD relaxed them, and then, with every mass set to 25 u, melted the middle of the stack at 5000 K, held it at 3200 K for 4.5 ps, cooled it to 1400 K in 9 ps and then to 100 K, and relaxed it. r²SCAN at 500 eV (PAW, Γ point, dipole correction) then relaxed it for up to 12 steps, towards 0.12 eV/Å. Atoms tagged 0 stayed where the potentials put them, and those tagged 2 moved as one body. The undoped stacks' and crystalline oxides' values were calculated beforehand in the DFT code, with the same PAW files. A threshold shift is the vacuum step of a blank, which is the same stack with a layer of HfO₂, less this stack's.", "check_against_measurements": "This method missed its check: for six elements, differences between mean shifts were 0.32 V off, where 0.25 was allowed and predicting no change gives 0.44. That supports a large change's direction, and not its size. The other quantities are unchecked. No measured shift was compared for Ca.", "limits": "There is no silicon channel, gate metal or fixed charge, and the layer was put at the interface by hand. The potentials have no explicit long-range electrostatics. PET-MAD's energies favour large dipoles more than r²SCAN's do, so it probably exaggerates differences between layers. The slab's free faces can set its gap. The melt's height is fixed by an assumed volume for each oxide, which the added thickness mostly repeats.", "note": "This is one small glass. Its step scatters from glass to glass by 0.6 to 1.2 V, depending on the layer, so only the mean of many is a prediction. A state's shares are as the DFT code divides it among the atoms, and another division would give other shares.", "zero_of_the_shifts": "The blank only adds HfO₂ to HfO₂, which should shift nothing, yet its vacuum step lies 0.26 ± 0.05 V from that of the stack with no layer, for an unknown cause. So the zero of these shifts is unsure by about that much, and those from the blank were mostly more negative than the measured ones.", "threshold_shift_of_all_cells_V": {"mean": -0.842, "standard_error": 0.079, "cells": 128, "mean_from_the_stack_with_no_layer": -0.578}, "r2SCAN": {"vacuum_step_hafnia_less_silica_eV": 0.006, "slab_gap_eV": 3.584, "highest_filled_state_shares": {"Si": 0.0, "O": 0.95, "Hf": 0.05, "Ca": 0.0}, "lowest_empty_state_shares": {"Si": 0.15, "O": 0.65, "Hf": 0.01, "Ca": 0.19}, "threshold_shift_V": -1.532, "largest_force_left_eV_per_angstrom": 0.03, "dopants": {"Ca": {"effective_coordination_number": 4.03, "oxygen_bond_angstrom": 2.27, "share_of_its_oxygens_on_Si": 0.39, "share_of_its_oxygens_on_Hf": 0.61}}, "Si_O_Si_bridges": 45, "oxygens_on_one_Si": 6, "O_O_bonds": 0}, "structure_from_the_learned_potentials": {"cell_angstrom": [10.5, 10.5, 29.0], "elements": "Si Si O O Si O Si O Si Si O O O O O O Si O O Si O O Si O O O O O Si O O O O Si O O Si Si O O Si O Si Si O O Si Si O O O O O O Si O O O O O O O Si O O Si O Si Si O O Si O O O Hf Hf O Hf Hf O Hf Hf O O O O O O Hf O O O O O O O O O Hf Hf O O O Hf Hf O O O Hf O O O O Hf O Hf O O Hf Hf O Hf Hf Hf Hf O O O O O Hf O Hf O O O O O Hf O O O Hf O Ca Ca Ca Ca O Ca Ca Ca O O O Ca O O O", "tags": "1010111100011110001000011011000000011001111000111010100111000110000100011122122211121221221112212221211211121222212111221211212111222211212111221111111111111111", "positions_angstrom": [[1.02, 4.422, 13.456], [3.743, 7.962, 6.449], [6.258, 8.069, 12.865], [6.683, 7.696, 8.344], [9.696, 4.938, 11.058], [1.258, 7.877, 9.761], [6.43, 9.608, 12.296], [2.69, 5.615, 9.482], [7.82, 4.75, 7.502], [2.595, 2.684, 7.779], [5.491, 1.182, 6.616], [2.649, 0.999, 12.833], [3.306, 6.602, 14.785], [4.516, 1.27, 10.996], [6.122, 9.814, 10.703], [7.615, 5.301, 9.021], [2.109, 6.927, 8.759], [10.08, 1.79, 8.615], [6.23, 6.633, 10.807], [6.416, 6.373, 9.229], [4.412, 10.348, 8.578], [3.906, 3.559, 8.098], [4.159, 0.345, 7.041], [7.956, 10.029, 12.718], [5.303, 5.527, 13.226], [9.396, 4.462, 7.339], [4.955, 2.4, 13.476], [3.819, 7.037, 12.168], [6.806, 7.455, 6.733], [1.114, 6.364, 7.627], [6.284, 1.548, 9.112], [2.072, 2.208, 9.215], [2.573, 7.153, 5.597], [4.028, 4.717, 9.219], [5.128, 5.672, 8.566], [0.023, 3.895, 10.068], [10.128, 7.878, 9.884], [6.64, 1.864, 7.547], [7.368, 5.939, 6.477], [2.637, 4.651, 13.184], [1.068, 1.398, 12.567], [0.278, 5.197, 12.265], [9.54, 9.426, 12.709], [9.496, 8.738, 6.805], [3.752, 9.564, 6.149], [1.523, 3.654, 7.105], [4.272, 1.239, 12.613], [0.544, 2.416, 9.734], [4.578, 4.196, 10.611], [0.493, 5.216, 5.409], [8.333, 4.355, 11.616], [6.892, 3.44, 7.27], [0.772, 2.78, 13.374], [9.544, 8.254, 8.366], [1.056, 6.641, 6.035], [9.606, 6.419, 10.329], [9.786, 8.902, 11.17], [0.563, 1.488, 11.062], [3.296, 7.754, 8.014], [2.926, 1.389, 6.888], [8.011, 1.134, 7.149], [9.717, 8.426, 13.97], [3.606, 5.912, 13.384], [10.473, 7.84, 5.852], [5.292, 7.533, 6.117], [9.605, 1.288, 7.121], [10.063, 10.273, 6.739], [5.297, 0.453, 9.813], [0.107, 3.94, 6.401], [7.954, 8.522, 6.262], [10.096, 2.412, 6.013], [5.444, 6.833, 12.169], [0.528, 2.243, 19.762], [5.663, 4.112, 17.857], [1.926, 4.056, 21.774], [8.645, 0.555, 23.155], [7.028, 2.344, 18.126], [4.644, 7.561, 21.58], [3.399, 0.557, 23.165], [6.06, 2.307, 22.055], [5.646, 7.558, 17.976], [1.79, 9.25, 18.147], [1.754, 2.43, 18.121], [9.896, 4.059, 21.569], [0.195, 0.02, 17.785], [9.895, 0.558, 21.573], [4.695, 2.311, 23.531], [5.784, 9.359, 19.864], [4.644, 0.561, 21.577], [0.812, 5.807, 22.055], [0.383, 4.273, 17.988], [8.505, 5.898, 19.582], [8.524, 2.31, 19.599], [9.894, 7.558, 21.57], [1.925, 7.559, 21.775], [5.551, 0.669, 17.815], [9.943, 2.31, 23.529], [7.503, 9.308, 23.579], [7.502, 5.803, 23.584], [6.95, 9.351, 18.143], [6.06, 9.307, 22.057], [0.489, 7.383, 17.785], [6.863, 5.882, 16.028], [2.252, 2.308, 23.591], [9.626, 7.604, 19.37], [9.578, 0.492, 19.389], [3.285, 9.288, 19.588], [2.253, 9.308, 23.59], [0.552, 9.199, 19.905], [3.397, 7.558, 23.167], [7.174, 0.557, 21.764], [4.645, 4.065, 21.58], [1.924, 0.558, 21.777], [2.927, 4.133, 17.874], [0.812, 2.307, 22.059], [5.801, 2.345, 19.867], [7.009, 5.863, 18.083], [5.795, 5.8, 19.881], [9.944, 9.304, 23.53], [8.648, 7.554, 23.156], [9.546, 4.099, 19.49], [7.501, 2.305, 23.578], [4.301, 0.616, 19.424], [4.377, 7.528, 19.525], [0.811, 9.307, 22.058], [1.796, 5.787, 18.438], [7.175, 4.057, 21.765], [2.765, 0.626, 17.948], [8.094, 0.555, 17.872], [3.014, 7.387, 17.898], [7.171, 7.555, 21.771], [3.397, 4.057, 23.166], [9.943, 5.805, 23.526], [8.648, 4.055, 23.154], [0.52, 5.864, 19.981], [0.89, 2.261, 16.333], [4.694, 5.808, 23.541], [8.474, 9.277, 19.644], [2.251, 5.808, 23.586], [4.404, 4.058, 19.461], [2.078, 9.127, 16.068], [8.235, 4.102, 17.864], [4.696, 9.31, 23.536], [6.057, 5.805, 22.062], [6.421, 9.229, 16.043], [6.272, 3.614, 11.708], [0.645, 0.272, 15.609], [9.701, 3.682, 16.118], [1.049, 7.294, 15.277], [7.041, 2.503, 16.032], [7.834, 7.712, 15.326], [4.323, 8.083, 16.15], [5.638, 4.166, 15.531], [3.243, 5.78, 19.852], [8.215, 7.67, 17.69], [3.281, 2.37, 19.682], [5.904, 0.769, 15.429], [0.513, 5.051, 14.842], [0.101, 0.186, 13.163], [5.236, 10.421, 13.111]]}, "structure_after_r2SCAN": {"cell_angstrom": [10.5, 10.5, 29.0], "elements": "Si Si O O Si O Si O Si Si O O O O O O Si O O Si O O Si O O O O O Si O O O O Si O O Si Si O O Si O Si Si O O Si Si O O O O O O Si O O O O O O O Si O O Si O Si Si O O Si O O O Hf Hf O Hf Hf O Hf Hf O O O O O O Hf O O O O O O O O O Hf Hf O O O Hf Hf O O O Hf O O O O Hf O Hf O O Hf Hf O Hf Hf Hf Hf O O O O O Hf O Hf O O O O O Hf O O O Hf O Ca Ca Ca Ca O Ca Ca Ca O O O Ca O O O", "tags": "1010111100011110001000011011000000011001111000111010100111000110000100011122122211121221221112212221211211121222212111221211212111222211212111221111111111111111", "positions_angstrom": [[1.029, 4.385, 13.36], [3.743, 7.962, 6.449], [6.179, 8.056, 12.824], [6.683, 7.696, 8.344], [9.71, 4.944, 11.039], [1.257, 7.873, 9.758], [6.371, 9.585, 12.256], [2.688, 5.608, 9.467], [7.82, 4.75, 7.502], [2.595, 2.684, 7.779], [5.491, 1.182, 6.616], [2.604, 0.999, 12.783], [3.214, 6.547, 14.579], [4.472, 1.269, 10.944], [6.095, 9.8, 10.661], [7.615, 5.301, 9.021], [2.109, 6.927, 8.759], [10.08, 1.79, 8.615], [6.295, 6.629, 10.799], [6.416, 6.373, 9.229], [4.412, 10.348, 8.578], [3.906, 3.559, 8.098], [4.159, 0.345, 7.041], [7.898, 10.008, 12.654], [5.277, 5.488, 13.134], [9.396, 4.462, 7.339], [4.953, 2.394, 13.377], [3.802, 6.958, 12.003], [6.806, 7.455, 6.733], [1.114, 6.364, 7.627], [6.284, 1.548, 9.112], [2.072, 2.208, 9.215], [2.573, 7.153, 5.597], [4.028, 4.717, 9.219], [5.128, 5.672, 8.566], [0.037, 3.883, 10.07], [10.124, 7.868, 9.867], [6.64, 1.864, 7.547], [7.368, 5.939, 6.477], [2.639, 4.536, 13.012], [1.022, 1.374, 12.5], [0.292, 5.258, 12.223], [9.487, 9.421, 12.63], [9.496, 8.738, 6.805], [3.752, 9.564, 6.149], [1.523, 3.654, 7.105], [4.221, 1.236, 12.558], [0.547, 2.406, 9.73], [4.587, 4.195, 10.6], [0.493, 5.216, 5.409], [8.357, 4.343, 11.604], [6.892, 3.44, 7.27], [0.676, 2.78, 13.217], [9.544, 8.254, 8.366], [1.056, 6.641, 6.035], [9.608, 6.406, 10.286], [9.734, 8.909, 11.096], [0.542, 1.41, 10.989], [3.296, 7.754, 8.014], [2.926, 1.389, 6.888], [8.011, 1.134, 7.149], [9.693, 8.402, 13.854], [3.566, 5.827, 13.219], [10.473, 7.84, 5.852], [5.292, 7.533, 6.117], [9.605, 1.288, 7.121], [10.063, 10.273, 6.739], [5.288, 0.455, 9.804], [0.107, 3.94, 6.401], [7.954, 8.522, 6.262], [10.096, 2.412, 6.013], [5.421, 6.802, 12.108], [0.527, 2.084, 19.452], [5.681, 3.945, 17.553], [1.933, 3.895, 21.459], [8.653, 0.394, 22.841], [7.056, 2.193, 17.87], [4.651, 7.4, 21.265], [3.406, 0.396, 22.85], [6.067, 2.146, 21.74], [5.649, 7.388, 17.648], [1.805, 9.112, 17.889], [1.753, 2.298, 17.812], [9.904, 3.898, 21.254], [0.182, -0.15, 17.528], [9.903, 0.397, 21.258], [4.702, 2.149, 23.217], [5.787, 9.194, 19.549], [4.652, 0.4, 21.262], [0.82, 5.646, 21.74], [0.396, 4.095, 17.691], [8.518, 5.743, 19.29], [8.521, 2.15, 19.335], [9.901, 7.397, 21.255], [1.932, 7.398, 21.46], [5.551, 0.528, 17.513], [9.95, 2.149, 23.215], [7.51, 9.147, 23.264], [7.51, 5.642, 23.269], [6.967, 9.185, 17.864], [6.067, 9.146, 21.742], [0.487, 7.232, 17.466], [6.991, 5.655, 15.75], [2.26, 2.146, 23.276], [9.641, 7.443, 19.074], [9.569, 0.338, 19.113], [3.301, 9.14, 19.3], [2.261, 9.147, 23.275], [0.564, 9.024, 19.608], [3.405, 7.396, 22.852], [7.182, 0.396, 21.449], [4.652, 3.904, 21.265], [1.932, 0.396, 21.462], [2.948, 3.984, 17.534], [0.819, 2.146, 21.744], [5.796, 2.186, 19.562], [7.038, 5.702, 17.807], [5.798, 5.642, 19.564], [9.951, 9.142, 23.215], [8.656, 7.392, 22.841], [9.572, 3.938, 19.198], [7.509, 2.144, 23.264], [4.299, 0.476, 19.125], [4.386, 7.369, 19.212], [0.818, 9.145, 21.743], [1.807, 5.627, 18.109], [7.182, 3.896, 21.45], [2.759, 0.48, 17.667], [8.095, 0.4, 17.582], [3.008, 7.26, 17.605], [7.179, 7.394, 21.457], [3.405, 3.896, 22.851], [9.951, 5.643, 23.212], [8.655, 3.893, 22.84], [0.533, 5.706, 19.654], [0.868, 2.092, 16.037], [4.702, 5.647, 23.226], [8.479, 9.113, 19.352], [2.259, 5.647, 23.271], [4.404, 3.906, 19.148], [2.081, 9.026, 15.804], [8.247, 3.935, 17.614], [4.704, 9.149, 23.221], [6.065, 5.644, 21.748], [6.45, 9.079, 15.767], [6.293, 3.585, 11.675], [0.55, 0.087, 15.408], [9.641, 3.511, 15.833], [0.995, 7.218, 15.108], [7.153, 2.369, 15.756], [7.846, 7.538, 15.103], [4.283, 8.039, 15.877], [5.691, 3.995, 15.286], [3.243, 5.619, 19.523], [8.226, 7.512, 17.407], [3.273, 2.234, 19.371], [5.986, 0.635, 15.249], [0.551, 4.973, 14.761], [0.024, 0.18, 13.069], [5.162, 10.397, 13.034]]}, "run_times": ["melt and quench of 2 cells with the learned potential PET-MAD, 64 runs (160 atoms): 2,224 to 5,007 s each on 4 vCPUs (AMD EPYC, Intel Xeon).", "r²SCAN relaxation, 128 runs (160 atoms): 94 to 841 s each on 16 vCPUs (AMD EPYC, Intel Xeon).", "HSE06 single point, 4 runs (160 atoms): 440 to 697 s each on 16 vCPUs (AMD EPYC, Intel Xeon)."]}